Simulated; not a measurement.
{"formula": "CoPt2Al4", "space_group": "R-3m", "property": "orbital make-up of the electronic states", "method": {"name": "r²SCAN, with Löwdin's projections of the states", "program": "our DFT code", "known_error": "In our tests on 61 crystals, our DFT code and VASP agreed within 0.05 eV on a centre and 1 point on a share nine times in ten, but another choice of orbitals often changes a share by 10 to 60% of itself, and typically moves a centre by 0.1 eV, or by 0.3 for an early metal's d and 0.7 for a metal's p."}, "notes": ["Our DFT code projects the states on free atoms' orbitals, made orthogonal by Löwdin's method, and our own script averages over energy, so counts and shares are approximate.", "A shell's centre is the mean energy of the middle 80% of its filled states, over all its element's atoms, and its marks are the means around their 10% and 90% points. Its count includes its share of the bonds, so a formally empty shell has one too.", "Energies are from the Fermi level, and states are counted down to −12 eV, or −17 for Al 3p. A shell may have gaps between its marks, so its centre is a mean and needn't be a level. Weight in a distant band can pull a mark far out, and the centre too.", "Densities of states are of both spins, and are converged to about 5%, except beside narrow peaks and in dips. Those at the Fermi level are averaged over about 0.1 eV, so beside a steep edge they take in its tail.", "The rest of the states lies in shells that aren't named, such as most elements' outer s, or in no orbital, as between the atoms. Most metals' empty p shells aren't projected on, so their neighbours' counts and shares take in part of that weight.", "These states are calculated without spin–orbit coupling, which would split Pt 5d.", "The remaining notes are on the crystal's structure and ground state.", "r²SCAN puts the magnetic metals Cr, Fe and Co too low in energy beside many of their compounds, so one that has been made can seem unstable, most of all where that element is among its competing phases.", "A non-collinear magnetic order, of which none was calculated, may be lower."], "caution": "The crystal's structure or ground state is in some doubt; see the notes after the results.", "structure": {"cell": {"a": 4.179, "c": 20.332}, "sites": [["Co", "3a", 0, 0, 0], ["Pt", "6c", 0, 0, 0.2519], ["Al", "6c", 0, 0, 0.1273], ["Al", "6c", 0, 0, 0.3778]], "relaxed_in": "r²SCAN", "starting_structure": "a calculated one from the Alexandria database"}, "values": {"filled_shells": {"Co 3d": {"electrons_per_atom": 8.0, "centre_eV": -1.9, "lower_mark_eV": -4.0, "upper_mark_eV": -0.9}, "Pt 5d": {"electrons_per_atom": 9.0, "centre_eV": -4.78, "lower_mark_eV": -6.5, "upper_mark_eV": -2.7}, "Al 3p": {"electrons_per_atom": 2.2, "centre_eV": -4.42, "lower_mark_eV": -8.5, "upper_mark_eV": -1.1}}, "states_at_the_fermi_level_per_eV_per_atom": 0.18, "mean_states_per_eV_per_atom_in_ranges_from_the_fermi_level": {"−1.5 to 0 eV": 0.49, "−0.3 to 0 eV": 0.17, "0 to 0.3 eV": 0.2, "0 to 1.5 eV": 0.29}, "shares_at_the_fermi_level_percent": {"Al 3p": 41, "Co 3d": 28, "Pt 5d": 14, "the rest": 17}, "states_at_the_fermi_level_per_eV_per_atom_of_its_element": {"Co 3d": 0.35, "Pt 5d": 0.085, "Al 3p": 0.13}}, "ground_state": {"method": "r²SCAN", "program": "our DFT code", "energy_above_hull_meV_per_atom": 1, "magnetic_order": "antiferromagnetic"}, "notes_on_the_results": {"notes": ["Within 1.5 eV of the Fermi level the density of states, per eV and atom and averaged over about 0.1 eV, is highest (1.02) at the lower end of that range. Within 1.5 eV of the Fermi level it is lowest (0.17) at −0.10 eV.", "The remaining notes are on the crystal's structure and ground state.", "Only some starts reach its moments, and DFT often gives such a metal moments that the real one lacks, so this one's may not be real."]}, "run_times": {"this_property": ["Our DFT code, r²SCAN single point with density of states (14 atoms, 405 k-points, 2,601-point k-mesh for the density of states, spin-polarised): 1.8 min on 16 vCPUs (AMD EPYC)."]}}